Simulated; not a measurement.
{"formula": "SrV3O7", "space_group": "Pnma", "property": "vacancy", "of": {"defect": "O vacancy", "site": ["O", "8d", 0.0457, 0.5518, 0.7413], "charge": 0}, "method": {"name": "r²SCAN+U (U = 1 eV on V) supercell, relaxed in a fixed cell", "program": "dft"}, "notes": ["It is in an antiferromagnetic supercell of 88 atoms that repeats every 10.6 Å.", "With a U, the energy of elemental O has a shift that is fitted to measured formation enthalpies.", "In the compound the chemical potential of O is at most its element's, and wherever it is lower, the vacancy costs less by as much.", "Only the neutral defect was calculated, though in a crystal with a gap a charged one may cost less.", "An element's sites are numbered in the order in which the structure lists them.", "The remaining notes are on the crystal's structure and ground state.", "r²SCAN+U can choose the wrong magnetic order, or give one to a crystal that really has none.", "A U can give moments to a compound with one d electron that really has none, as it does the metal SrVO₃, and VO₂, whose ions really pair."], "structure": {"cell": {"a": 10.928, "b": 10.469, "c": 5.28}, "sites": [["Sr", "4c", 0.0726, 0.25, 0.2201], ["V", "4c", 0.2929, 0.25, 0.7257], ["V", "8d", 0.1897, 0.5178, 0.7308], ["O", "4c", 0.4414, 0.25, 0.7173], ["O", "8d", 0.0457, 0.5518, 0.7413], ["O", "8d", 0.2272, 0.1201, 0.4919], ["O", "8d", 0.2314, 0.1203, 0.9649]], "relaxed_in": "r²SCAN+U (U = 1 eV on V)", "starting_structure": "a calculated one from the Materials Project"}, "values": {"formation_energy_with_its_atom_put_in_its_element_eV": 4.62, "element_as": "O₂'s fitted energy", "change_of_net_moment_muB": 0.0}, "ground_state": {"method": "r²SCAN+U", "program": "dft", "energy_above_hull_meV_per_atom": 10, "magnetic_order": "antiferromagnetic"}, "notes_on_the_results": {"notes": ["Of the sites that DFT relaxed, the cheapest is O2.", "Relaxing moves the nearest atom, V, by 0.10 Å outwards. The distances that shorten by 0.4 Å or more, to under 3.6 Å, are 1 O–V from 3.82 to 1.93 Å, 1 V–V from 3.57 to 3.03 Å, 1 O–V from 3.93 to 3.41 Å, 1 O–O from 2.96 to 2.45 Å, 1 O–O from 3.30 to 2.81 Å, 1 O–O from 4.78 to 3.12 Å and 1 more, which may include new bonds. One further O atom moves by 1.8 Å.", "The crystal's gap in r²SCAN+U is 2.24 eV, and the vacancy leaves no level deep in it, and no free electrons or holes. Its empty levels lie down to about 0.2 eV under the conduction band, and its filled levels lie up to about 0.2 eV above the valence band, so any electrons that it frees lie there or lower.", "Taken as a simple anion's, the vacancy frees two electrons. A U can hold them on single atoms, so relaxations were started with them on chosen atoms, and with none chosen. In the lowest, they go mainly to 1 V at 1.6 Å and 1 V at 3.7 Å from the empty site. The moment within those atoms' spheres is 1.4 to 1.5 μB, against 0.7 in the crystal. Every start ended in that state. Other placements may be lower.", "A learned potential (PET-OMat) gave DFT its first guesses. It also pushed the atoms around this vacancy to look for other minima, and found eight low ones. One of those led DFT to the form that counts. Such a search can miss a still lower one. Also relaxed: O1, 0.05 eV higher (its largest move is V's 0.36 Å and its highest filled level lies about 0.7 eV above the valence band); O2 from another pushed guess, 0.12 eV higher (its largest move is O's 0.45 Å, its shortest new contact is O–Sr at 2.63 Å and its highest filled level lies about 0.7 eV above the valence band); O2 from its first guess, 0.45 eV higher (its largest move is O's 1.27 Å, its shortest new contact is O–V at 1.93 Å and its highest filled level lies about 0.5 eV above the valence band). Further sites were relaxed only with that potential, which puts O4 and O3 higher, though it can misrank them."]}, "run_times": {"this_property": ["The learned potential PET-OMat, relaxations of a supercell with a vacancy (87 atoms, 4 defect positions): 3.8 min on 16 vCPUs (Intel Xeon).", "r²SCAN+U relaxation in a fixed cell, 31 runs (6 k-points, spin-polarised): from 2.0 min (88 atoms, 6 steps) to 5.9 min (87 atoms, 11 steps) on 16 vCPUs (AMD EPYC), summing to 1.7 h.", "r²SCAN+U single point, 5 runs (spin-polarised): from 19 s (44 atoms, 12 k-points) to 3.8 min (87 atoms, 3×3×3 k-mesh) on 16 vCPUs (AMD EPYC), summing to 11 min.", "Together these used 32 vCPU-hours.", "Its runs, timed or not, include those on the perfect crystal, but not any shared ones behind its element's energy."]}}